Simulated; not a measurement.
{"formula": "Ir2Ga", "space_group": "P2/m", "property": "electric field gradients and quadrupole couplings", "method": {"name": "r²SCAN", "program": "dft", "known_error": "These runs use's own PAW data, which differ from the ground state's."}, "notes": ["The gradients are for atoms at rest. Vzz is the tensor's principal value of largest size. A coupling is the size of eQVzz/h, for the isotope's tabulated quadrupole moment Q (Stone, IAEA, INDC(NDS)-0833, 2021). A site's number counts its element's sites in the structure's order.", "Spin–orbit coupling is left out, which can move the gradients at and beside Ir. In our tests it moved some heavy elements' by next to nothing, and Bi's in Bi₂Se₃ by over half."], "caution": "Some of these results are doubtful; see the notes after them.", "structure": {"cell": {"a": 4.626, "b": 2.804, "c": 6.572, "beta": 98.6}, "sites": [["Ir", "1a", 0, 0, 0], ["Ir", "1e", 0.5, 0.5, 0], ["Ir", "2m", 0.2669, 0, 0.6545], ["Ga", "2n", 0.2258, 0.5, 0.3223]], "relaxed_in": "r²SCAN", "starting_structure": "a calculated one from the Alexandria database"}, "values": {"sites": {"Ir1": {"Vzz_1e21_V_per_m2": -8.99, "asymmetry": 0.75, "Vzz_axis": "towards a neighbouring Ir", "isotope": "191Ir", "quadrupole_coupling_size_MHz": 177, "highest_NQR_line_MHz": 96.6}, "Ir2": {"Vzz_1e21_V_per_m2": 16.8, "asymmetry": 0.96, "Vzz_axis": "along b (towards a neighbouring Ir)", "isotope": "191Ir", "quadrupole_coupling_size_MHz": 332, "highest_NQR_line_MHz": 190}, "Ir3": {"Vzz_1e21_V_per_m2": 7.75, "asymmetry": 0.07, "Vzz_axis": "at 76° to its shortest bond (to Ga)", "isotope": "191Ir", "quadrupole_coupling_size_MHz": 153, "highest_NQR_line_MHz": 76.5}, "Ga": {"Vzz_1e21_V_per_m2": -4.14, "asymmetry": 0.32, "isotope": "69Ga", "quadrupole_coupling_size_MHz": 17.1, "highest_NQR_line_MHz": 8.7}}}, "ground_state": {"method": "r²SCAN", "program": "dft", "energy_above_hull_meV_per_atom": 32, "magnetic_order": "none"}, "notes_on_the_results": {"notes": ["By Löwdin's projections in the DFT code, Ir1's d orbitals hold 7.98 electrons, and dxy + dx²−y² − (dxz + dyz)/2 − dz² is −0.04, with z along the axis of Vzz; Ir2's d orbitals hold 7.87 electrons, and dxy + dx²−y² − (dxz + dyz)/2 − dz² is +0.24, with z along the axis of Vzz; Ir3's d orbitals hold 8.05 electrons, and dxy + dx²−y² − (dxz + dyz)/2 − dz² is −0.05, with z along the axis of Vzz. These counts move charge from anions to cations, so they compare only between sites with like neighbours, and to about 0.03 electron. A positive imbalance makes Vzz more positive, but uneven p orbitals, which aren't counted, often outweigh it.", "The gradient at Ir1, Ir2 and Ir3 is less sure than the known error says.", "At Ga, a coarser mesh of k-points may change the gradient by up to a quarter, or by 0.04 × 10²¹ V/m² where it is small.", "Where the asymmetry is near 1, Vzz's sign and axis say little."]}, "run_times": {"this_property": ["r²SCAN single point with electric field gradients (6 atoms, 4,608 k-points): 43 s on 16 vCPUs (Intel Xeon).", "r²SCAN single point with electric field gradients on a coarser k-mesh as a check (6 atoms, 2,184 k-points): 69 s on 4 vCPUs (Intel Xeon).", "r²SCAN single point (6 atoms, 1,056 k-points): 36 s on 4 vCPUs (AMD EPYC).", "Together these used 18 vCPU-minutes."]}}